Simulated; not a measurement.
{"subject": "A step of wet etching: the Ge–O bond of Ge(GeH₃)(OH)₂–OGeH₃, attacked in water by H₂O₂, keeping its O–O bond, with 3 further water molecules", "context": "The cluster is a free molecule that stands for one site of germanium's native oxide, with no lattice to hold it. The etchant is met in peroxide baths. Clusters and etchants are crossed systematically, so this needn't be a workable etch, and one step's rate isn't a film's etch rate.", "cluster_smiles": "[OH][Ge:1]([OH])([GeH3])[O:2][GeH3]", "etchant_smiles": "[OH:3]O", "numbered_atoms": "1 is the centre, 2 leaves it, and 3 or an atom like it attacks. Protons on N, O, S and halogens are free to move, so the names are of the starting forms.", "total_charge": 0, "method": {"search": "A learned potential (OrbMol-v2), with a correction for the solvent that we fitted to DFT, searched at random for the complexes, intermediates and saddles, with protons passing directly or by way of the other molecules. It kept only paths on which the named etchant breaks the named bond, though a water may bind the centre too, and which leave the cluster's other bonds whole. So an attack by another of the molecules, on another bond or on a capping group may be faster. Most of that search ran on a quicker network that we taught to copy the potential, which then refined the lowest. All structures are closed shells, so no path by way of radicals, or of the solid's own electrons and holes, was searched.", "structures_and_vibrations": "B3LYP-D4 in PySCF, in a C-PCM continuum of water with SMD's radii (but at least 2 Å for metals), then converged the lowest candidates, followed each saddle downhill to both its ends by relaxations in short steps, and gave the vibrations, by differences of its forces. Its basis is def2-SVP on H to F, and def2-TZVP on heavier atoms without the main groups' f functions, with diffuse functions on N, chalcogens and halogens. Every structure, vibration and energy here is from DFT or beyond. ", "energies": "Final energies are single points by PySCF, in the def2-TZVPD basis with density fitting, in SMD's continuum of water at 25 °C, with SMD18's radii for Br and I and at least 2 Å for each metal. Elements past Kr have def2's scalar-relativistic core potentials, and there is no other relativity, no spin–orbit coupling and no counterpoise correction. The second continuum is C-PCM, with 1.2 times the van der Waals radii (1.32 Å for H, and at least 2.4 Å for metals) and no surface tensions. The values in a vacuum are on the same structures. There most ions with two or more negative charges don't bind their last electrons, which only the basis holds in. CCSD(T) is a composite estimate of its basis limit in a vacuum, with ωB97M-V's solvation energy added: Hartree–Fock in quadruple zeta, MP2's correlation extrapolated from triple and quadruple zeta (both by PySCF), and Psi4's DLPNO-CCSD(T) less its local MP2 in triple zeta, with its normal cut-offs, but for a tight one on pairs and looser ones on triples. The bases are jun-cc-pV(n+d)Z for H, B to F and Al to Cl, cc-pwCVnZ for the d block, and aug-cc-pwCVnZ less its highest diffuse shell for the heavier p block, with core potentials from Cu on. The d block's outer cores and the heavier p block's d shells are correlated, and other cores are frozen. On 14 small reactions of ours, the local approximation was 0.014 eV (0.6% of their mean size) from canonical CCSD(T) on average, and at most 0.04 eV (3%), and bound every complex a little too weakly.", "charges_and_bond_orders": "Charges, Wiberg's bond orders (both in intrinsic atomic orbitals) and frontier levels are ωB97M-V's in SMD. Atoms are numbered by their lines in that point's own structure, and angles are in degrees.", "free_energies": "A free energy adds to each method's energy the zero-point and thermal terms of a rigid rotor and harmonic oscillator, with Grimme's free-rotor entropy for soft modes, at 1 mol/L. Each state is the lowest arrangement that was found for it, with no symmetry number or entropy of conformers, so values are for one bond. Changes of conformer and of hydrogen bonds, the moves of protons away from an intermediate's centre or within the reactants' and products' complexes, and a metal's uptake of water are all taken to be fast.", "barriers_and_rates": "The barrier is the largest rise in free energy along the path, from the separate reactants, their complex, or any intermediate that is reached before that rise's top. B3LYP-D4, with estimated thermal terms, judges which minima off the path are so reached. But where such a minimum seemed deep enough to raise the barrier, and its way in lay within about 30 kJ/mol of that top, ωB97M-V at 25 °C settles it for all methods. Every method's barrier is along the path that is lowest by ωB97M-V, which needn't be its own lowest. Rates are Eyring's, with no tunnelling or recrossing. The continuum is that of pure water at 25 °C at every temperature, which is a rough stand-in for a hot or concentrated bath, and its own entropy is counted in the energy. Bringing molecules together costs a gas's entropy here, so a barrier from the separate reactants probably grows too fast with temperature, by roughly 15 kJ/mol in 100 K, and these rates give no reliable activation energy."}, "known_errors": "These calculations missed their check against measurements, in every method. On 31 measured rates of molecules in water, ωB97M-V's barriers are 13 kJ/mol (17%) off on average, which is over a hundredfold in rate. It orders 49 of 53 clearly different pairs of molecules' rates rightly, but its differences are about as far off as the measured ones are large. Against 19 etch rates of Si, Ge and their compounds, each taken as one site's barrier, it's 27 kJ/mol (30%) off, and orders only 16 of 21 clear pairs rightly, so it doesn't predict selectivities. Its 22 activation energies are 30 kJ/mol (51%) too low on average. No molecule tested an oxidation, fluoride's attack on Si, or any bond of Si or Ge but Si–O, and nothing tested HfO₂, ZrO₂, a low-k film or any III–V compound but AlN. In our own tests, three new searches in place of the one, with an earlier and less thorough way of following them up, moved 102 barriers by 4 kJ/mol (6%) on average, 13 of them by over 10, and by at most 26. Converging and vibrating the structures again in a triple-zeta basis on every atom moved 21 smaller cases' barriers by 1.2 kJ/mol (1.4%) on average, and by at most 4. The forces leave out the grid's response. Adding it, on a finer grid, moved 34 structures' free energies by 0.3 kJ/mol on average (0.4% of a typical barrier), and by at most 3.", "separate_reactants": {"about": "The zero of every level is the cluster alone at 1 mol/L, and the etchant together with its waters at 1 mol/L, each in the continuum.", "cluster": {"centre": "Ge2", "centre's_charge": 1.36, "centre's_neighbours": [{"atoms": "Ge2–O5", "group": "O(Ge), which leaves", "length_ang": 1.791, "bond_order": 0.76, "charge": -0.95, "hydrogen_bonds_accepted": 0}, {"atoms": "Ge2–O1", "group": "OH", "length_ang": 1.803, "bond_order": 0.75, "charge": -0.88, "hydrogen_bonds_accepted": 0, "angle_from_the_leaving_atom": 104}, {"atoms": "Ge2–O3", "group": "OH", "length_ang": 1.807, "bond_order": 0.74, "charge": -0.89, "hydrogen_bonds_accepted": 0, "angle_from_the_leaving_atom": 107}, {"atoms": "Ge2–Ge4", "group": "GeH₃", "length_ang": 2.442, "bond_order": 0.89, "charge": 0.25, "angle_from_the_leaving_atom": 115}], "highest_filled_eV": -9.857, "lowest_empty_eV": 0.754}, "etchant_with_its_waters": {"molecules": "H₂O₂ + 3 H₂O", "highest_filled_eV": -10.452}}, "mechanism": "associative: the centre takes a new group, and the bond breaks afterwards", "lowest_path_found": [{"point": "the reactants' complex", "molecules": "Ge₃H₈O₃ + H₂O₂ + 3 H₂O", "free_energy_at_25_C_kJ_per_mol": {"ωB97M-V": 19.5, "PBE0-D3(BJ)": 14.6, "r²SCAN-D4": 13.3, "LC-ωPBE-D3(BJ)": 20.6, "ωB97M-V in C-PCM": 19.1}, "energy_without_thermal_terms_by_ωB97M-V_kJ_per_mol": -48.5, "centre": "Ge2", "centre's_charge": 1.33, "centre's_neighbours": [{"atoms": "Ge2–O5", "group": "O(Ge), which leaves", "length_ang": 1.792, "bond_order": 0.75, "charge": -0.91, "hydrogen_bonds_accepted": 1}, {"atoms": "Ge2–O1", "group": "OH", "length_ang": 1.82, "bond_order": 0.71, "charge": -0.84, "hydrogen_bonds_accepted": 1, "angle_from_the_leaving_atom": 100}, {"atoms": "Ge2–O3", "group": "OH", "length_ang": 1.802, "bond_order": 0.77, "charge": -0.85, "hydrogen_bonds_accepted": 1, "angle_from_the_leaving_atom": 105}, {"atoms": "Ge2–Ge4", "group": "GeH₃", "length_ang": 2.433, "bond_order": 0.91, "charge": 0.3, "angle_from_the_leaving_atom": 116}], "imaginary_modes_counted_as_real_per_cm": ["41i"]}, {"point": "saddle 1", "what": "Between the two ends of its descents, Ge2–O7 forms, H20 moves from O7 to O10 and H25 moves from O10 to O9.", "unstable_mode_per_cm": "712i", "that_mode_mostly_changes": ["O9–H25", "O10–H25"], "free_energy_at_25_C_kJ_per_mol": {"ωB97M-V": 78.4, "PBE0-D3(BJ)": 72.2, "r²SCAN-D4": 54.3, "LC-ωPBE-D3(BJ)": 78.9, "ωB97M-V in C-PCM": 75.4}, "energy_without_thermal_terms_by_ωB97M-V_kJ_per_mol": 16.5, "note": "By ωB97M-V, with the thermal terms, it lies under a neighbouring minimum, and so is no barrier from that side.", "centre": "Ge2", "centre's_charge": 1.3, "centre's_neighbours": [{"atoms": "Ge2–O5", "group": "O(Ge), which leaves", "length_ang": 1.847, "bond_order": 0.65, "charge": -0.9, "hydrogen_bonds_accepted": 2}, {"atoms": "Ge2–O1", "group": "OH", "length_ang": 1.834, "bond_order": 0.69, "charge": -0.83, "hydrogen_bonds_accepted": 1, "angle_from_the_leaving_atom": 114}, {"atoms": "Ge2–O3", "group": "OH", "length_ang": 1.876, "bond_order": 0.63, "charge": -0.92, "hydrogen_bonds_accepted": 0, "angle_from_the_leaving_atom": 95}, {"atoms": "Ge2–Ge4", "group": "GeH₃", "length_ang": 2.439, "bond_order": 0.9, "charge": 0.26, "angle_from_the_leaving_atom": 118}, {"atoms": "Ge2–O7", "group": "O(O)", "length_ang": 2.12, "bond_order": 0.36, "charge": -0.51, "hydrogen_bonds_accepted": 1, "angle_from_the_leaving_atom": 83}], "other_changing_bonds": [{"atoms": "O7–H20", "length_ang": 1.441, "bond_order": 0.24}, {"atoms": "O9–H25", "length_ang": 1.219, "bond_order": 0.41}, {"atoms": "O10–H20", "length_ang": 1.061, "bond_order": 0.6}, {"atoms": "O10–H25", "length_ang": 1.201, "bond_order": 0.43}]}, {"point": "intermediate 1", "what": "an adduct", "molecules": "Ge₃H₉O₅⁻ + H₃O⁺ + 2 H₂O", "free_energy_at_25_C_kJ_per_mol": {"ωB97M-V": 82.5, "PBE0-D3(BJ)": 76.1, "r²SCAN-D4": 59.9, "LC-ωPBE-D3(BJ)": 86.9, "ωB97M-V in C-PCM": 76.3}, "energy_without_thermal_terms_by_ωB97M-V_kJ_per_mol": 9.8, "centre": "Ge2", "centre's_charge": 1.32, "centre's_neighbours": [{"atoms": "Ge2–O5", "group": "O(Ge), which leaves", "length_ang": 1.828, "bond_order": 0.68, "charge": -0.91, "hydrogen_bonds_accepted": 1}, {"atoms": "Ge2–O1", "group": "OH", "length_ang": 1.852, "bond_order": 0.66, "charge": -0.81, "hydrogen_bonds_accepted": 1, "angle_from_the_leaving_atom": 109}, {"atoms": "Ge2–O3", "group": "OH", "length_ang": 1.915, "bond_order": 0.56, "charge": -0.88, "hydrogen_bonds_accepted": 1, "angle_from_the_leaving_atom": 94}, {"atoms": "Ge2–Ge4", "group": "GeH₃", "length_ang": 2.454, "bond_order": 0.88, "charge": 0.23, "angle_from_the_leaving_atom": 120}, {"atoms": "Ge2–O8", "group": "O(O)", "length_ang": 2.016, "bond_order": 0.46, "charge": -0.57, "hydrogen_bonds_accepted": 0, "angle_from_the_leaving_atom": 93}]}, {"point": "saddle 2", "what": "Between the two ends of its descents, H25 moves from O10 to O5.", "unstable_mode_per_cm": "568i", "that_mode_mostly_changes": ["O10–H25", "O5–H25"], "free_energy_at_25_C_kJ_per_mol": {"ωB97M-V": 73.5, "PBE0-D3(BJ)": 69.2, "r²SCAN-D4": 53.0, "LC-ωPBE-D3(BJ)": 77.8, "ωB97M-V in C-PCM": 67.5}, "energy_without_thermal_terms_by_ωB97M-V_kJ_per_mol": 12.7, "note": "By ωB97M-V, with the thermal terms, it lies under a neighbouring minimum, and so is no barrier from that side.", "centre": "Ge2", "centre's_charge": 1.32, "centre's_neighbours": [{"atoms": "Ge2–O5", "group": "OH(Ge), which leaves", "length_ang": 1.873, "bond_order": 0.59, "charge": -0.83, "hydrogen_bonds_accepted": 0}, {"atoms": "Ge2–O1", "group": "OH", "length_ang": 1.835, "bond_order": 0.71, "charge": -0.84, "hydrogen_bonds_accepted": 1, "angle_from_the_leaving_atom": 107}, {"atoms": "Ge2–O3", "group": "OH", "length_ang": 1.91, "bond_order": 0.57, "charge": -0.88, "hydrogen_bonds_accepted": 1, "angle_from_the_leaving_atom": 93}, {"atoms": "Ge2–Ge4", "group": "GeH₃", "length_ang": 2.449, "bond_order": 0.88, "charge": 0.24, "angle_from_the_leaving_atom": 116}, {"atoms": "Ge2–O8", "group": "O(O)", "length_ang": 1.998, "bond_order": 0.48, "charge": -0.56, "hydrogen_bonds_accepted": 0, "angle_from_the_leaving_atom": 91}], "other_changing_bonds": [{"atoms": "O5–H25", "length_ang": 1.206, "bond_order": 0.42}, {"atoms": "O10–H25", "length_ang": 1.208, "bond_order": 0.42}], "other_imaginary_modes_counted_as_real_per_cm": ["15i"]}, {"point": "intermediate 2", "what": "an adduct", "molecules": "Ge₃H₁₀O₅ + 3 H₂O", "free_energy_at_25_C_kJ_per_mol": {"ωB97M-V": 45.7, "PBE0-D3(BJ)": 52.1, "r²SCAN-D4": 40.4, "LC-ωPBE-D3(BJ)": 53.2, "ωB97M-V in C-PCM": 37.0}, "energy_without_thermal_terms_by_ωB97M-V_kJ_per_mol": -20.0, "centre": "Ge2", "centre's_charge": 1.32, "centre's_neighbours": [{"atoms": "Ge2–O5", "group": "OH(Ge), which leaves", "length_ang": 2.139, "bond_order": 0.32, "charge": -0.8, "hydrogen_bonds_accepted": 0}, {"atoms": "Ge2–O1", "group": "OH", "length_ang": 1.826, "bond_order": 0.7, "charge": -0.85, "hydrogen_bonds_accepted": 1, "angle_from_the_leaving_atom": 85}, {"atoms": "Ge2–O3", "group": "OH", "length_ang": 1.817, "bond_order": 0.72, "charge": -0.87, "hydrogen_bonds_accepted": 0, "angle_from_the_leaving_atom": 81}, {"atoms": "Ge2–Ge4", "group": "GeH₃", "length_ang": 2.441, "bond_order": 0.9, "charge": 0.25, "angle_from_the_leaving_atom": 90}, {"atoms": "Ge2–O8", "group": "O(O)", "length_ang": 1.928, "bond_order": 0.55, "charge": -0.57, "hydrogen_bonds_accepted": 0, "angle_from_the_leaving_atom": 169}]}, {"point": "saddle 3", "what": "Between the two ends of its descents, Ge2–O5 breaks.", "unstable_mode_per_cm": "63i", "that_mode_mostly_changes": ["Ge2–O5"], "free_energy_at_25_C_kJ_per_mol": {"ωB97M-V": 43.1, "PBE0-D3(BJ)": 48.8, "r²SCAN-D4": 40.4, "LC-ωPBE-D3(BJ)": 49.9, "ωB97M-V in C-PCM": 37.5}, "energy_without_thermal_terms_by_ωB97M-V_kJ_per_mol": -18.1, "note": "By ωB97M-V, with the thermal terms, it lies under a neighbouring minimum, and so is no barrier from that side.", "centre": "Ge2", "centre's_charge": 1.32, "centre's_neighbours": [{"atoms": "Ge2–O5", "group": "OH(Ge), which leaves", "length_ang": 2.658, "bond_order": 0.11, "charge": -0.85, "hydrogen_bonds_accepted": 0}, {"atoms": "Ge2–O1", "group": "OH", "length_ang": 1.826, "bond_order": 0.69, "charge": -0.83, "hydrogen_bonds_accepted": 2, "angle_from_the_leaving_atom": 72}, {"atoms": "Ge2–O3", "group": "OH", "length_ang": 1.798, "bond_order": 0.78, "charge": -0.86, "hydrogen_bonds_accepted": 0, "angle_from_the_leaving_atom": 81}, {"atoms": "Ge2–Ge4", "group": "GeH₃", "length_ang": 2.435, "bond_order": 0.91, "charge": 0.3, "angle_from_the_leaving_atom": 83}, {"atoms": "Ge2–O8", "group": "O(O)", "length_ang": 1.866, "bond_order": 0.63, "charge": -0.54, "hydrogen_bonds_accepted": 0, "angle_from_the_leaving_atom": 168}]}, {"point": "the products' complex", "molecules": "Ge₂H₆O₄ + GeH₄O + 3 H₂O", "free_energy_at_25_C_kJ_per_mol": {"ωB97M-V": 32.3, "PBE0-D3(BJ)": 28.7, "r²SCAN-D4": 22.1, "LC-ωPBE-D3(BJ)": 36.6, "ωB97M-V in C-PCM": 29.4}, "energy_without_thermal_terms_by_ωB97M-V_kJ_per_mol": -30.4, "centre": "Ge2", "centre's_charge": 1.32, "centre's_neighbours": [{"atoms": "Ge2–O5", "group": "OH(Ge), which leaves", "length_ang": 3.753, "bond_order": 0, "charge": -0.82, "hydrogen_bonds_accepted": 2}, {"atoms": "Ge2–O1", "group": "OH", "length_ang": 1.802, "bond_order": 0.77, "charge": -0.86, "hydrogen_bonds_accepted": 1}, {"atoms": "Ge2–O3", "group": "OH", "length_ang": 1.781, "bond_order": 0.82, "charge": -0.89, "hydrogen_bonds_accepted": 0}, {"atoms": "Ge2–Ge4", "group": "GeH₃", "length_ang": 2.433, "bond_order": 0.93, "charge": 0.3}, {"atoms": "Ge2–O7", "group": "O(O)", "length_ang": 1.874, "bond_order": 0.61, "charge": -0.51, "hydrogen_bonds_accepted": 1}]}], "barrier": {"at_25_C_kJ_per_mol": {"ωB97M-V": 82.5, "PBE0-D3(BJ)": 76.1, "r²SCAN-D4": 59.9, "LC-ωPBE-D3(BJ)": 86.9, "ωB97M-V in C-PCM": 76.3}, "range_over_the_methods_kJ_per_mol": 27.0, "that_range_as_percent_of_ωB97M-V's_barrier": 33, "by_ωB97M-V_it_runs": "from the separate reactants to intermediate 1", "its_parts_by_ωB97M-V_kJ_per_mol": {"energy_in_a_vacuum": -78.3, "the_continuum": 88.1, "zero_point_energy": 9.5, "thermal_enthalpy": -5.5, "minus_T_times_entropy": 68.7}, "the_same_rise_by_the_structures'_B3LYP-D4_kJ_per_mol": 73.5}, "rates": [{"celsius": 25, "barrier_by_ωB97M-V_kJ_per_mol": 82.5, "log10_of_the_rate_per_second_with_1_mol_per_L_of_etchant": {"ωB97M-V": -1.7, "PBE0-D3(BJ)": -0.5, "r²SCAN-D4": 2.3, "LC-ωPBE-D3(BJ)": -2.4, "ωB97M-V in C-PCM": -0.6}, "log10_of_the_dilute_rate_constant_from_the_separate_reactants_by_ωB97M-V_L_per_mol_s": -1.7}, {"celsius": 80, "barrier_by_ωB97M-V_kJ_per_mol": 95.2, "log10_of_the_rate_per_second_with_1_mol_per_L_of_etchant": {"ωB97M-V": -1.2, "PBE0-D3(BJ)": -0.3, "r²SCAN-D4": 2.1, "LC-ωPBE-D3(BJ)": -1.9, "ωB97M-V in C-PCM": -0.3}}], "another_path": {"mechanism": "associative: the centre takes a new group, and the bond breaks afterwards", "points": ["the reactants' complex", {"point": "saddle 4", "what": "Between the two ends of its descents, Ge2–O7 forms, H22 moves from O9 to O5, H24 moves from O7 to O10 and H25 moves from O10 to O9.", "unstable_mode_per_cm": "535i", "that_mode_mostly_changes": ["O5–H22", "O9–H22"], "free_energy_at_25_C_kJ_per_mol": {"ωB97M-V": 85.2, "PBE0-D3(BJ)": 80.8, "r²SCAN-D4": 62.8, "LC-ωPBE-D3(BJ)": 88.8, "ωB97M-V in C-PCM": 88.8}, "energy_without_thermal_terms_by_ωB97M-V_kJ_per_mol": 22.3, "centre": "Ge2", "centre's_charge": 1.31, "centre's_neighbours": [{"atoms": "Ge2–O5", "group": "O(Ge), which leaves", "length_ang": 1.897, "bond_order": 0.56, "charge": -0.83, "hydrogen_bonds_accepted": 2}, {"atoms": "Ge2–O1", "group": "OH", "length_ang": 1.817, "bond_order": 0.75, "charge": -0.89, "hydrogen_bonds_accepted": 0, "angle_from_the_leaving_atom": 109}, {"atoms": "Ge2–O3", "group": "OH", "length_ang": 1.886, "bond_order": 0.6, "charge": -0.92, "hydrogen_bonds_accepted": 0, "angle_from_the_leaving_atom": 94}, {"atoms": "Ge2–Ge4", "group": "GeH₃", "length_ang": 2.448, "bond_order": 0.88, "charge": 0.24, "angle_from_the_leaving_atom": 114}, {"atoms": "Ge2–O7", "group": "O(O)", "length_ang": 2.044, "bond_order": 0.44, "charge": -0.53, "hydrogen_bonds_accepted": 1, "angle_from_the_leaving_atom": 90}], "other_changing_bonds": [{"atoms": "O5–H22", "length_ang": 1.252, "bond_order": 0.38}, {"atoms": "O9–H22", "length_ang": 1.171, "bond_order": 0.46}, {"atoms": "O9–H25", "length_ang": 1.028, "bond_order": 0.65}, {"atoms": "O10–H25", "length_ang": 1.539, "bond_order": 0.19}]}, "intermediate 2", "saddle 3", "the products' complex"], "barrier_at_25_C_kJ_per_mol": {"ωB97M-V": 85.2, "PBE0-D3(BJ)": 80.8, "r²SCAN-D4": 62.8, "LC-ωPBE-D3(BJ)": 88.8, "ωB97M-V in C-PCM": 88.8}}, "net_reaction": {"about": "That bond's reaction with the neutral reagent, between separate molecules in the continuum with no explicit water, each at 1 mol/L but for water, which is pure. Against eight measured equilibria, ωB97M-V's net reactions are 28 kJ/mol (109%) too favourable for the four in which HF replaces a borate's OH, and 6 (47%) off on average for the rest.", "smiles": "OO + [OH][Ge]([OH])([GeH3])[O][GeH3] >> O[O][Ge]([OH])([OH])[GeH3] + [OH][GeH3]", "free_energy_at_25_C_kJ_per_mol": {"ωB97M-V": 8.7, "PBE0-D3(BJ)": 10.8, "r²SCAN-D4": 6.0, "LC-ωPBE-D3(BJ)": 13.5, "CCSD(T)": 9.6, "ωB97M-V in C-PCM": 9.4}, "energy_without_thermal_terms_by_ωB97M-V_kJ_per_mol": 12.7}, "other_saddles_or_held_points": {"about": "These are the structures' own B3LYP-D4 energies, with no thermal terms, above the reactants' complex. None is on the paths above.", "list": [{"between": ["intermediate 1", "an adduct"], "is_a_saddle": true, "energy_kJ_per_mol": 63.6, "changing_bonds_ang": ["O–H 1.20", "O–H 1.22"]}, {"between": ["the reactants' complex", "an adduct"], "is_a_saddle": true, "energy_kJ_per_mol": 78.0, "changing_bonds_ang": ["Ge–O 2.05", "O–H 1.50", "O–H 1.50", "O–H 1.04", "O–H 1.17", "O–H 1.04", "O–H 1.25"]}]}, "starts_in_the_search": 10202, "series": ["Ge–OGeH₃, with GeH₃ or OH on the centre, in which what changes is the number of OH groups on the centre", "Ge(GeH₃)(OH)₂–OGeH₃ with each etchant"], "structures_ang": {"the separate cluster": ["O -1.070 2.349 0.867", "Ge -0.307 0.720 0.735", "O -0.500 0.260 2.472", "Ge 1.981 0.668 -0.117", "O -1.492 -0.248 -0.196", "Ge -1.241 -1.731 -1.219", "H -1.032 2.835 0.029", "H -0.035 -0.566 2.680", "H 2.518 -0.761 0.043", "H 2.806 1.661 0.714", "H 1.949 1.080 -1.596", "H -1.263 -2.951 -0.283", "H 0.112 -1.588 -1.937", "H -2.427 -1.726 -2.193"], "the reactants' complex": ["O 0.071 1.883 1.384", "Ge 0.743 1.006 -0.063", "O 1.627 -0.443 0.541", "Ge 2.139 2.324 -1.559", "O -0.771 0.356 -0.767", "Ge -2.376 1.198 -0.999", "O -0.002 -1.887 2.256", "O -0.859 -2.885 1.665", "O -1.554 0.211 2.818", "O 2.058 -2.386 -1.372", "O -0.724 -2.366 -0.947", "H 0.738 2.401 1.863", "H 1.060 -1.001 1.130", "H 2.688 1.370 -2.628", "H 3.270 2.946 -0.730", "H 1.242 3.402 -2.180", "H -3.001 0.481 -2.202", "H -2.083 2.681 -1.270", "H -3.186 0.991 0.291", "H -0.638 -1.148 2.491", "H -0.792 -2.692 0.680", "H -2.393 0.183 2.331", "H -1.012 0.887 2.343", "H 2.029 -1.639 -0.728", "H 2.311 -1.980 -2.215", "H 0.215 -2.511 -1.201", "H -0.802 -1.381 -0.929"], "saddle 1": ["O 1.974 -0.575 -0.105", "Ge 0.364 -0.476 -0.978", "O 0.994 0.900 -2.088", "Ge -0.395 -1.959 -2.760", "O -0.887 0.573 -0.115", "Ge -1.822 1.899 -0.954", "O -0.236 -1.900 0.473", "O -1.687 -1.938 0.463", "O 0.027 1.148 2.287", "O 0.261 -1.195 2.817", "O 2.502 1.634 1.416", "H 2.001 -1.289 0.551", "H 1.380 1.630 -1.579", "H -1.892 -1.703 -3.017", "H -0.192 -3.426 -2.347", "H 0.392 -1.668 -4.051", "H -3.057 2.087 -0.058", "H -0.946 3.160 -0.989", "H -2.191 1.403 -2.359", "H 0.052 -1.562 1.844", "H -1.891 -0.977 0.407", "H -0.398 1.015 1.383", "H 0.953 1.452 2.061", "H -0.441 -1.510 3.408", "H 0.143 -0.011 2.648", "H 2.404 0.872 0.789", "H 2.588 2.419 0.854"], "intermediate 1": ["O 0.710 1.245 -1.015", "Ge -0.794 0.307 -0.476", "O -0.728 1.365 1.120", "Ge -3.163 0.711 -0.970", "O -0.277 -1.227 0.374", "Ge -0.691 -2.900 -0.213", "O 0.549 -0.695 -2.905", "O -0.769 -0.565 -2.294", "O 1.243 2.573 2.378", "O 2.139 -1.109 1.525", "O 2.601 1.252 0.655", "H 1.019 0.818 -1.840", "H -1.494 1.176 1.681", "H -3.287 2.032 -1.755", "H -3.785 -0.426 -1.799", "H -3.933 0.849 0.359", "H -2.172 -2.925 -0.617", "H 0.238 -3.260 -1.387", "H -0.408 -3.790 1.009", "H 0.875 -1.548 -2.563", "H 1.196 3.528 2.219", "H 1.233 -1.199 1.111", "H 0.423 2.181 1.945", "H 2.534 0.294 1.024", "H 2.678 -1.811 1.127", "H 2.204 1.849 1.388", "H 1.860 1.272 -0.084"], "saddle 2": ["O 0.657 1.557 -1.412", "Ge -0.680 0.507 -0.721", "O -0.626 1.569 0.866", "Ge -3.128 0.493 -0.786", "O 0.131 -0.967 0.102", "Ge -0.131 -2.732 -0.371", "O 0.478 -0.476 -3.231", "O -0.756 -0.478 -2.457", "O 0.054 0.664 3.291", "O 1.871 -0.439 1.688", "O 2.854 1.536 0.219", "H 0.936 1.150 -2.255", "H 0.116 2.191 0.826", "H -3.645 0.323 0.655", "H -3.609 1.850 -1.334", "H -3.686 -0.637 -1.668", "H -1.639 -2.902 -0.568", "H 0.687 -2.997 -1.642", "H 0.416 -3.489 0.845", "H 0.938 -1.280 -2.928", "H -0.568 0.006 3.637", "H 1.325 -0.053 2.432", "H -0.341 0.980 2.429", "H 2.324 0.338 1.240", "H 1.011 -0.736 0.892", "H 2.934 2.404 0.645", "H 2.078 1.616 -0.395"], "intermediate 2": ["O 0.577 -0.174 -1.022", "Ge 0.616 0.832 0.502", "O 0.710 2.615 0.162", "Ge -0.022 -0.201 2.620", "O -1.446 1.212 0.078", "Ge -2.077 2.356 -1.227", "O 2.940 -0.523 1.142", "O 2.532 0.803 0.709", "O 3.083 -1.405 -1.462", "O -0.959 -2.401 -0.833", "O -2.924 -0.981 0.378", "H 1.467 -0.527 -1.239", "H 1.632 2.917 0.193", "H 1.103 0.030 3.642", "H -1.330 0.426 3.128", "H -0.225 -1.709 2.395", "H -2.117 3.743 -0.579", "H -1.106 2.269 -2.409", "H -3.473 1.811 -1.562", "H -0.364 -1.608 -0.904", "H -0.515 -2.991 -0.206", "H 3.055 -2.343 -1.711", "H 3.774 -1.013 -2.018", "H 3.109 -0.970 0.279", "H -2.290 -1.604 -0.065", "H -3.715 -0.976 -0.182", "H -2.035 0.409 0.190"], "saddle 3": ["O 0.975 -0.174 -1.148", "Ge 1.008 0.832 0.376", "O 1.050 2.582 -0.037", "Ge -0.265 0.159 2.339", "O -1.408 1.072 -0.706", "Ge -2.375 2.606 -0.525", "O 3.025 -0.751 1.219", "O 2.822 0.614 0.756", "O 3.252 -1.714 -1.317", "O -0.222 -2.672 -0.529", "O -2.625 -1.328 -0.213", "H 0.169 0.075 -1.636", "H 1.822 2.807 -0.582", "H 0.683 0.306 3.539", "H -1.479 1.084 2.474", "H -0.682 -1.302 2.146", "H -2.130 3.158 0.889", "H -1.831 3.547 -1.607", "H -3.852 2.243 -0.748", "H 0.299 -1.862 -0.721", "H 0.084 -2.957 0.346", "H 2.415 -1.226 -1.489", "H 3.024 -2.650 -1.421", "H 3.210 -1.225 0.364", "H -1.819 -1.890 -0.326", "H -3.219 -1.589 -0.933", "H -1.931 0.255 -0.506"], "the products' complex": ["O -0.420 0.322 1.118", "Ge -0.026 1.824 0.204", "O -1.301 2.175 -0.989", "Ge 0.668 3.639 1.669", "O -1.110 -1.690 -0.547", "Ge -1.350 -3.342 0.199", "O 1.369 1.313 -0.938", "O 2.627 1.320 -0.213", "O -2.893 0.052 -1.558", "O 2.104 -0.874 1.292", "O 1.065 -1.186 -2.065", "H -0.747 -0.410 0.526", "H -1.878 1.395 -1.214", "H -0.603 4.300 2.218", "H 1.490 4.619 0.824", "H 1.506 3.021 2.794", "H -2.615 -3.168 1.047", "H -1.535 -4.349 -0.947", "H -0.105 -3.652 1.045", "H 1.233 -0.288 -1.688", "H 2.584 0.474 0.314", "H -2.302 -0.677 -1.235", "H -2.983 -0.097 -2.511", "H 2.507 -0.838 2.173", "H 1.182 -0.549 1.416", "H 1.835 -1.714 -1.809", "H -0.303 -1.621 -1.125"], "saddle 4": ["O -0.521 -1.705 -2.085", "Ge 0.554 -0.620 -1.101", "O 1.068 0.314 -2.657", "Ge 2.830 -0.724 -0.205", "O -0.477 0.825 -0.433", "Ge -1.023 2.243 -1.504", "O 0.043 -1.747 0.526", "O -1.218 -2.468 0.449", "O 0.256 1.563 1.755", "O 0.179 -0.706 2.925", "O -2.711 -0.249 0.903", "H -1.013 -2.273 -1.460", "H 0.444 0.165 -3.383", "H 3.577 0.560 -0.615", "H 3.551 -1.941 -0.815", "H 2.835 -0.849 1.327", "H -2.059 2.931 -0.603", "H 0.199 3.126 -1.774", "H -1.643 1.625 -2.758", "H 1.008 -0.978 3.348", "H -1.881 -1.761 0.667", "H -0.079 1.215 0.688", "H 1.167 1.899 1.696", "H 0.154 -1.185 2.038", "H 0.287 0.706 2.322", "H -2.017 0.224 0.394", "H -3.509 -0.190 0.355"]}, "run_times": ["search by a learned potential (OrbMol-v2) plus a model of solvation (27 atoms): 543 s on 32 vCPUs (Intel Xeon).", "convergence of saddles, with the descents to their ends, by B3LYP-D4 in C-PCM water, in PySCF, 6 runs (27 atoms): 602 to 1,250 s each on 16 vCPUs (AMD EPYC, Intel Xeon).", "relaxation of the lowest candidates by B3LYP-D4 in C-PCM water, in PySCF, 5 runs (27 atoms): 61 to 665 s each on 16 vCPUs (AMD EPYC).", "vibrations by B3LYP-D4 in C-PCM water, in PySCF, 8 runs (27 atoms): 700 to 974 s each on 32 vCPUs (AMD EPYC, Intel Xeon).", "def2-TZVPD single points in PySCF, in four functionals in SMD water, and in ωB97M-V also in C-PCM and a vacuum, 10 runs (27 atoms): 614 to 895 s each on 8 vCPUs (AMD EPYC, Intel Xeon).", "search by a learned potential (OrbMol-v2) plus a model of solvation, 3 runs (12 to 14 atoms): 93 to 121 s each on 16 vCPUs (AMD EPYC, Intel Xeon).", "relaxation of the lowest candidates by B3LYP-D4 in C-PCM water, in PySCF (14 atoms): 228 s on 8 vCPUs (AMD EPYC).", "vibrations by B3LYP-D4 in C-PCM water, in PySCF, 2 runs (12 to 14 atoms): 129 to 234 s each on 16 vCPUs (AMD EPYC).", "relaxation of the lowest candidates by B3LYP-D4 in C-PCM water, in PySCF, 4 runs (4 to 13 atoms): 19 to 137 s each on 4 vCPUs (AMD EPYC).", "vibrations by B3LYP-D4 in C-PCM water, in PySCF, 3 runs (4 to 13 atoms): 13 to 184 s each on 4 vCPUs (AMD EPYC, Intel Xeon).", "search by a learned potential (OrbMol-v2) plus a model of solvation, 2 runs (4 to 6 atoms): 14 to 60 s each on 4 vCPUs (AMD EPYC).", "def2-TZVPD single points in PySCF, in four functionals in SMD water, and in ωB97M-V also in C-PCM and a vacuum, 5 runs (4 to 14 atoms): 22 to 258 s each on 4 vCPUs (AMD EPYC, Intel Xeon)."]}